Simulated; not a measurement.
{"formula": "Ba4ZrTi3O12", "space_group": "I4mm", "property": "band gap", "method": {"name": "HSE06, without phonons or spin–orbit coupling, but for the values that name the coupling", "program": "dft", "known_error": "In our tests on 25 oxides of early transition metals to which it gave 2 to 4 eV, HSE06 missed the measured gap, mostly an edge of absorption, by 0.4 eV on average, and was usually too wide."}, "notes": ["Whether the gap is direct is left open, since the calculated cell is nearly 4 copies of a smaller one, whose bands it folds together."], "structure": {"cell": {"a": 8.073, "c": 8.209}, "sites": [["Ba", "8c", 0.2493, 0.2493, 0], ["Zr", "2a", 0, 0, 0.2525], ["Ti", "2a", 0, 0, 0.7505], ["Ti", "4b", 0, 0.5, 0.2376], ["O", "2a", 0, 0, -0.0004], ["O", "2a", 0, 0, 0.5147], ["O", "4b", 0, 0.5, 0.0163], ["O", "8d", 0.2496, 0, 0.7561], ["O", "8d", 0.2585, 0, 0.2594]], "relaxed_in": "r²SCAN", "starting_structure": "an ordered model of a disordered alloy, made by putting other elements into a structure from the Materials Project or the Crystallography Open Database and relaxing it with the learned potential PET-OMat"}, "values": {"band_gap_eV": 3.54, "gap_type": null, "least_direct_gap_eV": null, "band_gap_with_spin_orbit_eV": 3.54}, "ground_state": {"method": "r²SCAN", "program": "dft", "energy_above_hull_meV_per_atom": 7, "band_gap_eV": 2.47, "magnetic_order": "none"}, "notes_on_the_results": {"notes": ["Spin–orbit coupling doesn't change the gap in r²SCAN on this structure, and so is taken not to change HSE06's."]}, "run_times": {"this_property": ["HSE06 single point (20 atoms, 32 k-points): 22 s on 16 vCPUs (AMD EPYC).", "r²SCAN+SOC single point with band energies (20 atoms, 32 k-points, with a search for the band edges over many further k-points): 51 s on 16 vCPUs (AMD EPYC).", "Together these used 19 vCPU-minutes.", "Of these, the runs added for a study of the band edges with spin–orbit coupling (methods run: r²SCAN+SOC) used 14 vCPU-minutes.", "A calculation may also rest on runs that weren't added for it."]}}